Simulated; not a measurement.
{"formula": "AgAlO2", "space_group": "R-3m", "property": "Bader charges", "method": {"name": "r²SCAN, with Bader's analysis of the density", "program": "our DFT code", "known_error": "In our tests on over 100 crystals, our DFT code's and VASP's mean charges of an element differed by 0.01 e in the median, and by about 0.3 e at most, in perchlorates, where our DFT code's match a calculation with all the electrons."}, "notes": ["A Bader charge is not an oxidation state: in a salt it's usually smaller, and in an alloy it also counts how the atoms share the space.", "Our own script averages the atoms' charges, and gives any maximum of the density on a bond between two like atoms of a non-metal or metalloid to those atoms.", "The remaining notes are on the crystal's structure and ground state.", "r²SCAN puts Cu's and Ag's filled d levels too high, so such a compound's gap is typically 0.8 to 1.5 eV too narrow, and can close."], "values": {"mean_charges_e": {"Ag": 0.52, "Al": 2.58, "O": -1.55}, "mean_basin_volumes_Å3": {"Ag": 16.6, "Al": 3.2, "O": 12.1}}, "structure": {"cell": {"a": 2.88, "c": 18.39}, "sites": [["Ag", "3a", 0, 0, 0], ["Al", "3b", 0, 0, 0.5], ["O", "6c", 0, 0, 0.1148]], "relaxed_in": "r²SCAN", "starting_structure": "a calculated one from the Materials Cloud three-dimensional crystals database, as copied in the data set Massive Atomic Diversity"}, "ground_state": {"method": "r²SCAN", "program": "our DFT code", "energy_above_hull_meV_per_atom": 0, "magnetic_order": "none"}, "run_times": {"this_property": ["Our DFT code, r²SCAN single point with Bader charges (4 atoms, 1,024 k-points): 4 s on 4 vCPUs (Intel Xeon)."]}}